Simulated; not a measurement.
{"material": "Na(110) on LiAlO₂(100) (γ-LiAlO₂ structure)", "family": "metal films on oxides and halides", "design": {"metal": "Na(110)", "substrate": "LiAlO2(100)"}, "interface": "Na(110) on LiAlO₂(100) (γ-LiAlO₂ structure)", "metal_structure": "bcc", "model": "A clean film on a clean face, at 0 K. It is strained to a common cell with at least six of its atoms to a layer, and never to a smaller one or a multiple of that, even where the two lattices match, so it usually meets the face at many different sites. The work of adhesion is the work to part them, or twice the metal's surface energy if that is less. The contact angle follows from it by the Young–Dupré equation.", "method": "r²SCAN+rVV10 with PAW, in the DFT code. The learned potential PET-MAD searched for the face's reconstruction and the film's placing, and DFT relaxed the lowest that it found, with the ceramic's lower half held and the film's outer layers rigid. There is no dipole correction. The search had left different reconstructions on the slab's top and its underside, and the film was laid on each. The first is the top's, and the second is the underside's, copied to the top. The work is counted from the more stable interface, which is the second, to the lower of the two bare slabs and of the two free films. The structures, the distances and the work before the sides relax are that interface's. The ceramic's surface energy is that of a slab with the lower of those two reconstructions on both sides, by r²SCAN+rVV10, with its own PAW datasets and a smooth cutoff centred on 540 eV. Each material's crystal, the ceramic's surface energy and the metal's were calculated once beforehand, and aren't among this design's timed runs. The crystals are from the DFT code, and a surface energy whose method isn't given above is from the DFT code.", "check_against_measurements": {"summary": "The work of adhesion was compared with published wetting, mostly read at second hand (Harding 1970, Ogino 1973, Li 1992, Gladkikh 2015, and others). Nearly all is of liquid drops, whose works were divided by 0.78, the median ratio of the liquids' measured tensions to the calculated surface energies. On 46 pairs, changes were 0.73 J/m² off, against 0.84 for predicting none, but changes of substrate alone were no better than predicting none, and Fe, Co and Ni on silica came out about 1 J/m² too low. So the least change is supported only for a change of metal. A single contact angle, fitted to all pairs, does better, at 0.60. Pairs that reacted in the laboratory were left out, though some are allowed here, such as Ti on MgO. The angle was not scored, and the height and the barrier are unchecked. Three pairs that were found later, on Y₂O₃ and BaTiO₃, were missed by 0.4 to 0.6 J/m², and leave those figures nearly as they are. Only 16 of the listed crystals were compared, so the rest are unchecked, as are films of Sb, Bi and compounds.", "properties": {"work of adhesion": {"bar": "missed, with an error in a change of 0.73 J/m² where at most 0.45 was allowed, and 73% of signs right where 80% were needed", "least_change_taken_as_resolved": "0.8 J/m²"}}, "failed": {"a work of adhesion's change between two substrates": "an error in a change of 0.68 J/m², against a bar of 0.45 and 0.60 for predicting no change"}}, "caution": "Some of these results are doubtful; see the notes after them.", "work_of_adhesion_J_per_m2": 0.35, "work_to_part_J_per_m2": 0.35, "work_to_part_before_sides_relax_J_per_m2": 1.53, "work_to_part_by_PET_MAD_J_per_m2": null, "given_back_as_sides_relax_J_per_m2": {"film": 0.1, "ceramic": 1.09}, "contact_angle_degrees": 72, "metal_surface_energy_J_per_m2": 0.26, "ceramic_surface_energy_mean_of_both_faces_J_per_m2": 1.15, "first_layer_above_highest_ceramic_atom_angstrom": 1.8, "first_layer_to_nearest_ceramic_atom": {"Na–O": {"least_angstrom": 2.23, "mean_angstrom": 2.46, "film_atoms": 10, "film_atoms_near_the_least": 9, "near_means_within_angstrom": 0.35}, "Na–Al": {"least_angstrom": 2.94, "mean_angstrom": 3.15, "film_atoms": 10, "film_atoms_near_the_least": 8, "near_means_within_angstrom": 0.35}, "Na–Li": {"least_angstrom": 2.51, "mean_angstrom": 2.99, "film_atoms": 10, "film_atoms_near_the_least": 5, "near_means_within_angstrom": 0.35}}, "in_the_top_angstrom_of_a_cell_of_the_bare_face": "4 O, 2 Li and 2 Al, for the reconstruction under the film", "area_angstrom2": 128.2, "film_principal_strains": [0.0471, -0.0226], "angle_as_laid_between_film_shortest_in_plane_bond_and_face_shortest_repeat_degrees": 56.6, "k_mesh": [4, 2, 1], "electron_barrier_with_HSE06_edges_eV": 1.65, "ceramic_HSE06_gap_on_its_mesh_eV": 6.6, "barrier_range_over_the_middle_atoms_eV": 0.61, "barrier_definition": "The bulk's HSE06 conduction edge, lined up on the electrostatic potential at the slab's middle atoms, less the slab's r²SCAN+rVV10 Fermi level. The range is the span of those atoms' line-ups. That span is between single sites of a thin, relaxed slab, and isn't the mean's error. In 173 test designs the innermost atoms alone moved the mean by at most about 0.25 eV.", "crystals": ["LiAlO₂ is indexed in P41212, with a = 5.143 Å, c = 6.233 Å, as DFT relaxed it. It started from the Crystallography Open Database's entry 4002659, which PET-MAD relaxed first."], "structure_relaxed_by_PET_MAD": {"cell_angstrom": [[0.0, 6.233, 0.0], [-20.571, 0.0, 0.0], [0.0, 0.0, 30.486]], "elements": ["O", "O", "O", "O", "Al", "Al", "Al", "Al", "Li", "Li", "Li", "Li", "O", "O", "O", "O", "O", "O", "O", "O", "Li", "Li", "Li", "Li", "Al", "Al", "Al", "Al", "O", "O", "O", "O", "O", "O", "O", "O", "Al", "Al", "Al", "Al", "Li", "Li", "Li", "Li", "O", "O", "O", "O", "O", "O", "O", "O", "Li", "Li", "Li", "Li", "Al", "Al", "Al", "Al", "O", "O", "O", "O", "O", "O", "O", "O", "Al", "Al", "Al", "Al", "Li", "Li", "Li", "Li", "O", "O", "O", "O", "O", "O", "O", "O", "Li", "Li", "Li", "Li", "Al", "Al", "Al", "Al", "O", "O", "O", "O", "O", "O", "O", "O", "Al", "Al", "Al", "Al", "Li", "Li", "Li", "Li", "O", "O", "O", "O", "O", "O", "O", "O", "Li", "Li", "Li", "Li", "Al", "Al", "Al", "Al", "O", "O", "O", "O", "Na", "Na", "Na", "Na", "Na", "Na", "Na", "Na", "Na", "Na", "Na", "Na", "Na", "Na", "Na", "Na", "Na", "Na", "Na", "Na", "Na", "Na", "Na", "Na", "Na", "Na", "Na", "Na", "Na", "Na", "Na", "Na", "Na", "Na", "Na", "Na", "Na", "Na", "Na", "Na"], "positions_angstrom": [[-11.872, 4.711, 5.5], [-6.729, 4.711, 5.5], [-1.586, 4.711, 5.5], [-17.014, 4.711, 5.5], [-13.637, 1.472, 5.856], [-8.494, 1.472, 5.856], [-3.351, 1.472, 5.856], [-18.779, 1.472, 5.856], [-13.657, 4.626, 5.553], [-8.514, 4.626, 5.553], [-3.371, 4.626, 5.553], [-18.799, 4.626, 5.553], [-11.966, 1.396, 5.662], [-6.823, 1.396, 5.662], [-1.681, 1.396, 5.662], [-17.109, 1.396, 5.662], [-14.568, 0.061, 5.994], [-9.425, 0.061, 5.994], [-4.282, 0.061, 5.994], [-19.711, 0.061, 5.994], [-11.214, 3.12, 5.992], [-6.071, 3.12, 5.992], [-0.928, 3.12, 5.992], [-16.356, 3.12, 5.992], [-11.198, 6.111, 6.153], [-6.055, 6.111, 6.153], [-0.912, 6.111, 6.153], [-16.34, 6.111, 6.153], [-14.372, 2.955, 6.252], [-9.229, 2.955, 6.252], [-4.086, 2.955, 6.252], [-19.514, 2.955, 6.252], [-11.311, 6.112, 7.959], [-6.168, 6.112, 7.959], [-1.026, 6.112, 7.959], [-16.454, 6.112, 7.959], [-14.573, 3.137, 8.02], [-9.43, 3.137, 8.02], [-4.287, 3.137, 8.02], [-19.715, 3.137, 8.02], [-14.539, 6.19, 8.099], [-9.396, 6.19, 8.099], [-4.254, 6.19, 8.099], [-19.682, 6.19, 8.099], [-11.155, 3.225, 8.186], [-6.012, 3.225, 8.186], [-0.87, 3.225, 8.186], [-16.298, 3.225, 8.186], [-13.71, 4.545, 8.563], [-8.567, 4.545, 8.563], [-3.424, 4.545, 8.563], [-18.852, 4.545, 8.563], [-11.898, 1.558, 8.671], [-6.755, 1.558, 8.671], [-1.612, 1.558, 8.671], [-17.041, 1.558, 8.671], [-11.956, 4.675, 8.729], [-6.813, 4.675, 8.729], [-1.671, 4.675, 8.729], [-17.099, 4.675, 8.729], [-13.924, 1.688, 8.777], [-8.781, 1.688, 8.777], [-3.638, 1.688, 8.777], [-19.067, 1.688, 8.777], [-11.826, 4.799, 10.494], [-6.683, 4.793, 10.489], [-1.524, 4.794, 10.493], [-16.965, 4.799, 10.492], [-13.781, 1.572, 10.539], [-8.651, 1.555, 10.54], [-3.488, 1.558, 10.544], [-18.923, 1.575, 10.549], [-13.818, 4.658, 10.581], [-8.674, 4.66, 10.597], [-3.52, 4.663, 10.605], [-18.962, 4.664, 10.611], [-12.048, 1.438, 10.853], [-6.912, 1.433, 10.857], [-1.742, 1.446, 10.8], [-17.178, 1.445, 10.796], [-14.588, 0.116, 11.074], [-9.461, 0.112, 11.111], [-4.312, 0.116, 11.101], [-19.736, 0.128, 11.105], [-11.219, 3.144, 11.205], [-6.052, 3.145, 11.171], [-0.915, 3.136, 11.202], [-16.373, 3.141, 11.21], [-11.195, -0.036, 11.317], [-6.042, -0.043, 11.296], [-0.909, -0.02, 11.29], [-16.328, -0.015, 11.269], [-14.404, 2.987, 11.378], [-9.272, 2.981, 11.355], [-4.118, 2.984, 11.349], [-19.539, 2.975, 11.432], [-11.374, 6.089, 13.087], [-6.249, 6.082, 13.06], [-1.063, 6.084, 13.052], [-16.448, 6.1, 13.036], [-14.548, 3.061, 13.16], [-9.389, 3.055, 13.137], [-4.242, 3.035, 13.133], [-19.634, 3.084, 13.226], [-19.602, 0.064, 13.093], [-14.399, 0.007, 13.04], [-9.285, -0.011, 13.156], [-4.223, 0.018, 13.207], [-11.158, 3.194, 13.354], [-6.016, 3.196, 13.318], [-0.822, 3.247, 13.51], [-16.312, 3.233, 13.34], [-13.716, 4.513, 13.795], [-8.586, 4.518, 13.721], [-3.463, 4.523, 13.735], [-18.84, 4.595, 13.752], [-12.216, 1.596, 13.191], [-7.05, 1.604, 13.031], [-1.806, 1.587, 13.383], [-17.237, 1.561, 13.357], [-11.953, 4.662, 13.968], [-6.844, 4.644, 13.888], [-1.73, 4.71, 13.915], [-17.095, 4.711, 13.873], [-13.929, 1.639, 13.942], [-8.741, 1.641, 13.906], [-3.581, 1.641, 13.896], [-18.991, 1.672, 14.027], [-21.106, 2.989, 16.112], [-23.7, 7.095, 15.952], [-24.931, 4.156, 16.015], [-27.6, 7.679, 15.578], [-29.708, 4.499, 16.066], [-31.166, 7.545, 15.396], [-34.191, 3.034, 15.972], [-35.257, 6.208, 15.559], [-38.168, 2.664, 15.993], [-19.356, 6.088, 15.659], [-19.26, 3.201, 19.176], [-21.364, 6.346, 18.88], [-23.367, 3.303, 19.12], [-25.545, 6.577, 19.031], [-27.477, 3.499, 18.976], [-29.561, 6.671, 19.032], [-31.666, 3.386, 18.983], [-33.587, 6.435, 18.893], [-35.794, 3.219, 19.103], [-37.751, 6.269, 18.828], [-21.336, 3.379, 22.009], [-23.393, 6.495, 22.009], [-25.45, 3.379, 22.009], [-27.507, 6.495, 22.009], [-29.564, 3.379, 22.009], [-31.621, 6.495, 22.009], [-33.678, 3.379, 22.009], [-35.735, 6.495, 22.009], [-37.792, 3.379, 22.009], [-19.279, 6.495, 22.009], [-19.279, 3.379, 24.986], [-21.336, 6.495, 24.986], [-23.393, 3.379, 24.986], [-25.45, 6.495, 24.986], [-27.507, 3.379, 24.986], [-29.564, 6.495, 24.986], [-31.621, 3.379, 24.986], [-33.678, 6.495, 24.986], [-35.735, 3.379, 24.986], [-37.792, 6.495, 24.986]]}, "structure_relaxed_by_DFT": {"cell_angstrom": [[0.0, 6.233, 0.0], [-20.571, 0.0, 0.0], [0.0, 0.0, 30.486]], "elements": ["O", "O", "O", "O", "Al", "Al", "Al", "Al", "Li", "Li", "Li", "Li", "O", "O", "O", "O", "O", "O", "O", "O", "Li", "Li", "Li", "Li", "Al", "Al", "Al", "Al", "O", "O", "O", "O", "O", "O", "O", "O", "Al", "Al", "Al", "Al", "Li", "Li", "Li", "Li", "O", "O", "O", "O", "O", "O", "O", "O", "Li", "Li", "Li", "Li", "Al", "Al", "Al", "Al", "O", "O", "O", "O", "O", "O", "O", "O", "Al", "Al", "Al", "Al", "Li", "Li", "Li", "Li", "O", "O", "O", "O", "O", "O", "O", "O", "Li", "Li", "Li", "Li", "Al", "Al", "Al", "Al", "O", "O", "O", "O", "O", "O", "O", "O", "Al", "Al", "Al", "Al", "Li", "Li", "Li", "Li", "O", "O", "O", "O", "O", "O", "O", "O", "Li", "Li", "Li", "Li", "Al", "Al", "Al", "Al", "O", "O", "O", "O", "Na", "Na", "Na", "Na", "Na", "Na", "Na", "Na", "Na", "Na", "Na", "Na", "Na", "Na", "Na", "Na", "Na", "Na", "Na", "Na", "Na", "Na", "Na", "Na", "Na", "Na", "Na", "Na", "Na", "Na", "Na", "Na", "Na", "Na", "Na", "Na", "Na", "Na", "Na", "Na"], "positions_angstrom": [[-11.872, 4.711, 5.5], [-6.729, 4.711, 5.5], [-1.586, 4.711, 5.5], [-17.014, 4.711, 5.5], [-13.637, 1.472, 5.856], [-8.494, 1.472, 5.856], [-3.351, 1.472, 5.856], [-18.779, 1.472, 5.856], [-13.657, 4.626, 5.553], [-8.514, 4.626, 5.553], [-3.371, 4.626, 5.553], [-18.799, 4.626, 5.553], [-11.966, 1.396, 5.662], [-6.823, 1.396, 5.662], [-1.681, 1.396, 5.662], [-17.109, 1.396, 5.662], [-14.568, 0.061, 5.994], [-9.425, 0.061, 5.994], [-4.282, 0.061, 5.994], [-19.711, 0.061, 5.994], [-11.214, 3.12, 5.992], [-6.071, 3.12, 5.992], [-0.928, 3.12, 5.992], [-16.356, 3.12, 5.992], [-11.198, 6.111, 6.153], [-6.055, 6.111, 6.153], [-0.912, 6.111, 6.153], [-16.34, 6.111, 6.153], [-14.372, 2.955, 6.252], [-9.229, 2.955, 6.252], [-4.086, 2.955, 6.252], [-19.514, 2.955, 6.252], [-11.311, 6.112, 7.959], [-6.168, 6.112, 7.959], [-1.026, 6.112, 7.959], [-16.454, 6.112, 7.959], [-14.573, 3.137, 8.02], [-9.43, 3.137, 8.02], [-4.287, 3.137, 8.02], [-19.715, 3.137, 8.02], [-14.539, 6.19, 8.099], [-9.396, 6.19, 8.099], [-4.254, 6.19, 8.099], [-19.682, 6.19, 8.099], [-11.155, 3.225, 8.186], [-6.012, 3.225, 8.186], [-0.87, 3.225, 8.186], [-16.298, 3.225, 8.186], [-13.71, 4.545, 8.563], [-8.567, 4.545, 8.563], [-3.424, 4.545, 8.563], [-18.852, 4.545, 8.563], [-11.898, 1.558, 8.671], [-6.755, 1.558, 8.671], [-1.612, 1.558, 8.671], [-17.041, 1.558, 8.671], [-11.956, 4.675, 8.729], [-6.813, 4.675, 8.729], [-1.671, 4.675, 8.729], [-17.099, 4.675, 8.729], [-13.924, 1.688, 8.777], [-8.781, 1.688, 8.777], [-3.638, 1.688, 8.777], [-19.067, 1.688, 8.777], [-11.823, 4.803, 10.49], [-6.682, 4.794, 10.482], [-1.519, 4.796, 10.489], [-16.96, 4.803, 10.485], [-13.784, 1.576, 10.544], [-8.647, 1.554, 10.545], [-3.482, 1.557, 10.547], [-18.918, 1.579, 10.551], [-13.811, 4.662, 10.603], [-8.662, 4.657, 10.622], [-3.508, 4.671, 10.626], [-18.95, 4.666, 10.64], [-12.044, 1.437, 10.824], [-6.906, 1.431, 10.828], [-1.732, 1.442, 10.76], [-17.168, 1.445, 10.756], [-14.587, 0.117, 11.07], [-9.459, 0.108, 11.1], [-4.313, 0.117, 11.093], [-19.73, 0.13, 11.097], [-11.232, 3.154, 11.249], [-6.058, 3.154, 11.209], [-0.936, 3.146, 11.284], [-16.394, 3.153, 11.261], [-11.198, -0.032, 11.323], [-6.047, -0.043, 11.304], [-0.908, -0.016, 11.296], [-16.334, -0.012, 11.279], [-14.398, 2.995, 11.371], [-9.266, 2.98, 11.349], [-4.104, 2.994, 11.325], [-19.526, 2.981, 11.418], [-11.364, 6.11, 13.086], [-6.256, 6.088, 13.052], [-1.054, 6.103, 13.047], [-16.446, 6.12, 13.033], [-14.552, 3.097, 13.16], [-9.386, 3.065, 13.138], [-4.225, 3.064, 13.112], [-19.624, 3.114, 13.218], [-19.583, 0.083, 13.076], [-14.402, 0.024, 13.037], [-9.252, -0.017, 13.135], [-4.218, 0.03, 13.201], [-11.157, 3.23, 13.31], [-5.999, 3.237, 13.262], [-0.823, 3.276, 13.438], [-16.317, 3.278, 13.303], [-13.701, 4.544, 13.773], [-8.567, 4.52, 13.705], [-3.443, 4.548, 13.698], [-18.83, 4.626, 13.714], [-12.21, 1.617, 13.221], [-7.014, 1.621, 13.092], [-1.774, 1.597, 13.456], [-17.206, 1.58, 13.427], [-11.928, 4.692, 14.016], [-6.814, 4.66, 13.958], [-1.703, 4.743, 13.977], [-17.075, 4.753, 13.957], [-13.928, 1.668, 13.938], [-8.742, 1.645, 13.909], [-3.572, 1.663, 13.876], [-18.98, 1.703, 14.025], [-21.108, 3.05, 16.194], [-23.786, 7.079, 15.925], [-24.948, 4.091, 15.958], [-27.74, 7.559, 15.697], [-29.708, 4.405, 16.033], [-31.117, 7.401, 15.383], [-34.153, 3.017, 15.937], [-35.194, 6.214, 15.539], [-38.233, 2.652, 16.011], [-19.412, 6.12, 15.601], [-19.254, 3.079, 19.188], [-21.383, 6.286, 18.704], [-23.385, 3.271, 19.072], [-25.562, 6.603, 18.981], [-27.472, 3.543, 18.814], [-29.564, 6.713, 18.988], [-31.68, 3.397, 18.842], [-33.56, 6.431, 18.794], [-35.794, 3.126, 19.044], [-37.714, 6.15, 18.559], [-21.337, 3.379, 21.973], [-23.394, 6.496, 21.973], [-25.451, 3.379, 21.973], [-27.508, 6.496, 21.973], [-29.565, 3.379, 21.973], [-31.622, 6.496, 21.973], [-33.679, 3.379, 21.973], [-35.736, 6.496, 21.973], [-37.793, 3.379, 21.973], [-19.28, 6.496, 21.973], [-19.28, 3.379, 24.95], [-21.337, 6.496, 24.95], [-23.394, 3.379, 24.95], [-25.451, 6.496, 24.95], [-27.508, 3.379, 24.95], [-29.565, 6.496, 24.95], [-31.622, 3.379, 24.95], [-33.679, 6.496, 24.95], [-35.736, 3.379, 24.95], [-37.793, 6.496, 24.95]]}, "notes_on_the_results": {"warnings": ["The first layer's atoms have moved sideways against one another by 0.8 Å in rms, so that layer has turned or rearranged under the rest of the film, and the results are for that structure.", "The ceramic's top, from which the height is taken, is at its highest O, and 0.30 Å above the bare face's. Of the atoms in its outer 1 Å, 9 of 16 O have risen by 0.13 to 0.30 Å, 5 of 8 Al have risen by 0.13 to 0.66 Å and 7 of 8 Li have sunk by 0.15 to 0.61 Å. The rest have kept their heights within 0.1 Å.", "The film lies on a reconstruction that, when bare, is 0.44 J/m² above the other. The work to part assumes that the face has time to rebuild as it's bared, and would be 0.79 J/m² if it hadn't. A film that is laid cold may stay on the lower reconstruction, where it takes 0.22 J/m² to part.", "The face's reconstructions come from short searches, so the film or the bare face may prefer yet another."], "why_null": "work_to_part_by_PET_MAD_J_per_m2 wasn't calculated for the slabs that give the work to part."}, "run_times": ["search of a film's placings with PET-MAD (168 atoms): 115 s on 16 vCPUs (Intel Xeon).", "r²SCAN+rVV10 relaxation of a slab, 5 runs (40 to 168 atoms): 13 to 353 s each on 16 vCPUs (AMD EPYC, Intel Xeon).", "r²SCAN+rVV10 single point of a bare slab, 2 runs (128 atoms): 110 to 160 s each on 16 vCPUs (Intel Xeon).", "r²SCAN+rVV10 single point of a bare film in the DFT code, 2 runs (40 atoms): 28 to 33 s each on 16 vCPUs (Intel Xeon).", "r²SCAN+rVV10 single point of a joined cell, 2 runs (168 atoms): 110 to 180 s each on 16 vCPUs (AMD EPYC, Intel Xeon).", "r²SCAN+rVV10 single point of a crystal (16 atoms): 6 s on 16 vCPUs (Intel Xeon).", "HSE06 single point of a crystal (16 atoms): 14 s on 16 vCPUs (Intel Xeon).", "search of a film's placings with PET-MAD (168 atoms): 141 s on 16 vCPUs (AMD EPYC).", "r²SCAN+rVV10 relaxation of a joined cell (168 atoms): 601 s on 16 vCPUs (Intel Xeon).", "r²SCAN+rVV10 relaxation of a bare slab, 2 runs (128 atoms): 166 to 412 s each on 16 vCPUs (AMD EPYC, Intel Xeon).", "r²SCAN+rVV10 relaxation of a bare film in the DFT code, 2 runs (40 atoms): 141 to 334 s each on 16 vCPUs (Intel Xeon)."]}